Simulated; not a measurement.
{"formula": "Mg4NiIn", "space_group": "Immm", "property": "optical response and colour of a metal", "method": {"name": "r²SCAN", "program": "dft", "known_error": "In our tests on 21 metals, its reflectance near 633 nm missed the measured one by 4 percentage points in the median, but by 19 to 28 in copper, TiN and AuAl₂, and in an earlier test by 38 in VN."}, "notes": ["The spectrum is that of independent particles, without local fields or spin–orbit coupling. The free electrons' damping isn't calculated, but taken as 0.1 eV. The transitions between bands are smeared by 0.1 eV, and their lifetimes, which would smooth peaks and dips, are left out.", "A reflectance is a flat surface's at normal incidence, and the colour is that of its mirror reflection in daylight. They and ε are means over polarisations. The film is free-standing and has that mean ε, and the sunlight is AM1.5G. The sphere is far smaller than the wavelength, and a value for a range is a mean over photon energy.", "The lowest plasmon is taken as the first energy at which ε₁ rises through zero with an ε₂ under 2, or under 5 if that zero is sharp. The strongest peak of energy loss can lie far higher. Over 8 eV ε₁ often grazes zero, so the plasmon can be many eV wide, and another zero could have counted. Its energy hasn't been tested against measurement."], "values": {"unscreened_plasma_energy_of_free_electrons_eV": 4.53, "least_unscreened_plasma_energy_over_polarisations_eV": 4.02, "polarisation_of_plasmon_and_onset": "along c", "lowest_plasmon_eV": 11.64, "interband_onset_eV": null, "reflectance_percent": {"450 nm": 74, "550 nm": 73, "633 nm": 74, "650 nm": 74}, "permittivity_at_633_nm": {"ε1": -21, "ε2": 26}, "interband_ε2": {"0.5 eV": 67, "0.75 eV": 41, "1 eV": 62, "1.25 eV": 65, "1.5 eV": 46, "2 eV": 25, "3 eV": 9.6, "5 eV": 2.1}, "plasmonic_quality_−ε1/ε2_at_633_nm": 0.79, "colour_CIELAB": {"L*": 89, "a*": 0, "b*": 0, "C*": 0}, "sunlight_absorbed_by_an_opaque_piece_percent": 26, "daylight_through_a_10_nm_film_percent": 16, "width_of_hyperbolic_range_eV": 0.0, "absorption_of_a_small_sphere_in_water_um2_per_um3": {"400 to 700 nm": 10, "700 to 1350 nm": 2.5}, "mean_interband_ε2_from_800_to_2500_nm": 55}, "structure": {"cell": {"a": 5.093, "b": 7.013, "c": 13.54}, "sites": [["Mg", "4g", 0, 0.2921, 0], ["Mg", "4i", 0, 0, 0.1686], ["Mg", "8l", 0, 0.252, 0.3742], ["Ni", "4e", 0.278, 0, 0], ["In", "4j", 0.5, 0, 0.3107]], "relaxed_in": "r²SCAN", "starting_structure": "a calculated one from the Alexandria database"}, "ground_state": {"method": "r²SCAN", "program": "dft", "energy_above_hull_meV_per_atom": 0, "magnetic_order": "none"}, "notes_on_the_results": {"notes": ["The free electrons' plasma energy is 4.53 eV (4.0 along a, 4.7 along b and 4.9 along c). The plasmon is given for light polarised along c, where the crystal conducts best. That polarisation's ε₁ first rises through zero at 0.93 eV, but with an ε₂ of 41 that is too damped to count as a plasmon. The lowest zero that is sharp, or has little loss, is the plasmon at 11.64 eV.", "Up to 8 eV, the mean ε₂ of the transitions between bands has a local peak of 73 at 1.2 eV. For light polarised along c, the ε₂ of the transitions between bands is already over 1 at 0.3 eV, the lowest energy that is looked at, so no onset is given. A clear window, in which it stays under 1 just above the plasmon, is looked for only where the plasmon lies under 5 eV.", "At 633 nm, depending on the polarisation, it reflects 77% along a, 73% along b and 72% along c, a contrast of 5 points.", "The absorption of a small sphere of it in water has no strong, clear peak between 0.5 and 5 eV, but rises to 181 μm² per μm³ by 5 eV. The sphere's plasmon needs ε₁ near −3.5 and a small ε₂.", "From 0.65 eV to 0.92 eV, ε₁ is negative for one polarisation and positive for another, and that is the widest of several such stretches. But to count as hyperbolic it has to be larger in size than ε₂ in both, and no such range is 0.05 eV wide. Within that stretch it comes nearest at 0.78 eV, where ε is 23 + 38i along a, −4.3 + 55i along b and −25 + 42i along c."]}, "run_times": {"this_property": ["r²SCAN single point with independent-particle optics (12 atoms, 240 k-points, 60-point k-mesh for the optics, 153 bands, k·p interpolation between the k-points): 1.7 min on 4 vCPUs (AMD EPYC)."]}}